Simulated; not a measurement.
{"formula": "YPtSb", "space_group": "F-43m", "property": "relaxed structure and ground state", "method": {"name": "MS2", "program": "VASP 6.6.1", "in_general": "The crystal is relaxed with density functional theory in VASP, a plane-wave PAW code, using MS2, a meta-GGA functional, with spin. DFT starts from a learned potential's guess (PET-MAD or PET-OMat) where that lies near the starting structure, and from the starting structure too where the guess goes far. A few collinear magnetic orders are tried wherever a moment survives, and the relaxation keeps the starting symmetry unless such an order lowers it. All this is at 0 K, for perfectly ordered crystals, without zero-point energy, spin–orbit coupling, a Hubbard U or long-range dispersion forces. VASP gives the energies, forces and stresses, and our own optimiser moves the atoms and the cell, with the stress corrected for the finite cutoff. In our tests, runs on one structure settled in states up to 0.17 eV per atom apart, and volumes were up to 8% too small."}, "values": {"volume_Å3_per_atom": 23.4, "density_g_per_cm3": 9.6, "formation_energy_eV_per_atom": -1.233, "band_gap_eV": 0.43, "least_direct_gap_eV": 0.43, "magnetic_order": "none"}, "structure": {"cell": {"a": 6.548}, "sites": [["Y", "4a", 0, 0, 0], ["Pt", "4c", 0.25, 0.25, 0.25], ["Sb", "4b", 0.5, 0.5, 0.5]], "relaxed_in": "MS2", "starting_structure": "a measured one from the Crystallography Open Database", "before_relaxation": {"space_group": "F-43m", "cell": {"a": 6.516}, "sites": [["Y", "4a", 0, 0, 0], ["Pt", "4c", 0.25, 0.25, 0.25], ["Sb", "4b", 0.5, 0.5, 0.5]]}}, "measured": ["Measured at an unlisted temperature: a = 6.516 Å (Proc. Rare Earth Res. Conf., 11th 2, 642, 1974; COD 1537831). The relaxed volume is 1.5% larger."], "notes_on_the_results": {"notes": ["Relaxed YPtSb: space group F-43m, 3 atoms in the primitive cell, 23.40 Å³ per atom, 9.60 g/cm³", "Neighbours: Y has 4 Pt at 2.84 Å and 6 Sb at 3.27 Å. Pt has 4 Sb at 2.84 Å and 4 Y at 2.84 Å. Sb has 4 Pt at 2.84 Å and 6 Y at 3.27 Å.", "Formation energy: −1.233 eV per atom, from hcp Y (space group P6_3/mmc, ferromagnetic in MS2, unlike the real metal), fcc Pt (space group Fm-3m) and rhombohedral Sb (space group R-3m).", "Magnetism: no moments survive from a start with parallel spins.", "Band gap (MS2): 0.43 eV, direct, at Γ."]}, "run_times": {"this_calculation": ["VASP, MS2 single point, 3 runs (3 atoms): from 54 s (7×7×7 k-mesh) to 92 s (8×8×8 k-mesh) on 4 vCPUs (AMD EPYC), summing to 3.5 min.", "The learned potential PET-OMat, finite-difference Hessian to precondition DFT's relaxation (3 atoms): 11 s on 4 vCPUs (AMD EPYC).", "VASP, MS2 relaxation (3 atoms, 5×5×5 k-mesh, 3 steps): 2.1 min on 4 vCPUs (AMD EPYC).", "VASP, MS2 single point with band energies (3 atoms, 7×7×7 k-mesh, bands at 74 k-points): 2.3 min on 4 vCPUs (AMD EPYC).", "Together these used 32 vCPU-minutes."]}}